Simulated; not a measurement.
{"formula": "Ti2MoMn3", "space_group": "P4/mmm", "property": "magnetic ground state among collinear orders", "method": {"name": "r²SCAN", "program": "dft", "known_error": "On metals of V to Ni other than oxides and halides in our tests, it told rightly whether a magnet has a net moment or is an antiferromagnet in 82 of 96, made strong magnets' net moments 14% too large on average, and gave moments to 13 of 22 that have no magnetic order. Its competing phases and elements may have used any of our builds. Put on one zero, their energies agreed within 0.13 meV per atom in nine of ten, but about one magnetic run in fifty ended in another state."}, "notes": ["The moments are spins alone, and a site's is that within a sphere whose radius is about 0.4 of its atom's shortest bond.", "A label such as Mn1 counts that element's sites, in the structure's order.", "Moments that are too large can reverse the polarisation's sign, as they do in iron.", "In our tests r²SCAN made most magnetic metals' net moments too large, a few by over half. A weak moment can be several times too large, and even a large one may not be real."], "caution": "Some of these results are doubtful; see the notes after them.", "structure": {"cell": {"a": 2.97, "c": 8.939}, "sites": [["Ti", "2g", 0, 0, 0.3333], ["Mo", "1a", 0, 0, 0], ["Mn", "1d", 0.5, 0.5, 0.5], ["Mn", "2h", 0.5, 0.5, 0.1618]], "relaxed_in": "r²SCAN", "starting_structure": "a calculated one from the Alexandria database"}, "values": {"magnetic_order": "ferromagnetic", "kind_of_order_is_decided_in_this_method": true, "net_moment_μB_per_formula_unit": 0.77, "magnetisation_T": 0.11, "site_moments_μB": {"Ti": -0.39, "Mo": -0.22, "Mn1": 1.39, "Mn2": 0.37}, "spin_polarisation_at_fermi_level_percent": -28, "list_of_orders": [{"order": "parallel spins", "energy_meV_per_magnetic_atom": 0}, {"order": "spins opposed in none of the Mn1–Mn1 pairs at 2.97 Å and all at 8.94 Å", "energy_meV_per_magnetic_atom": 13.2}, {"order": "spins opposed in 1/4 of the Mn1–Mn1 pairs at 2.97 Å and none at 8.94 Å (1.0 μB on Mn)", "energy_meV_per_magnetic_atom": 84}, {"order": "spins opposed in half of the Mn1–Mn1 pairs at 2.97 Å and all at 8.94 Å (0.7 μB on Mn)", "energy_meV_per_magnetic_atom": 98}]}, "ground_state": {"method": "r²SCAN", "program": "dft", "energy_above_hull_meV_per_atom": 93}, "notes_on_the_results": {"notes": ["By their coarse meshes of k-points, the list's energies can be several meV off.", "The polarisation is averaged over about 0.1 eV, and is negative since it favours the minority spin.", "The opposed moments on Ti are too small to count in the order's name, and over 0.5 μB they would make it ferrimagnetic.", "This is the lowest state found from 21 collinear starts. The list's distances and energies, per magnetic atom, are from rougher runs with fewer k-points, on the structure relaxed from parallel spins. With the two compared states relaxed and with the full k-points, the best other state lies 11.5 meV per magnetic atom higher. The best other state turns over less often than the simplest orders do, as with two layers up and two down, or unevenly, as with one spin in four. Against parallel spins, the lowest of the simplest lies at +94 meV per magnetic atom with the full k-points. The list leaves out further states, from +104 up. The atoms that count as magnetic here are 1/3 of the Mn."]}}